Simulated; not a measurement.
{"formula": "Ba2Zn3F10", "space_group": "C2/m", "property": "refractive index and optical absorption", "method": {"name": "r²SCAN by independent particles, moved to HSE06's gap, without excitons, local fields, phonons or spin–orbit coupling", "program": "dft", "known_error": "In our tests on 54 crystals with direct gaps over 1.2 eV, it missed the refractive index measured below the gap by 3% on average, while Abbe numbers were about a quarter too high, and absorption near the edge was often only half the measured."}, "notes": ["The onsets rest on HSE06's gap, which is too narrow in such halides, and leave out excitons, which lower a real edge and so take back part of that error. In our tests on five, that gap lay from 1.5 eV under the measured edge of absorption to 0.3 above it.", "The remaining notes are on the crystal's structure and ground state.", "The gap of a halide in r²SCAN is typically 25 to 35% too narrow, by our tests."], "values": {"refractive_index_at_long_wavelengths": 1.53, "electronic_permittivity": 2.35, "refractive_index_at_589_nm": 1.54, "birefringence_at_long_wavelengths": 0.007, "birefringence_at_589_nm": 0.007, "abbe_number": 93, "onset_of_direct_absorption_at_1_per_μm_eV": 8.04, "onset_above_band_gap_eV": 1.03, "onset_of_direct_absorption_at_10_per_μm_eV": 8.77, "direct_absorption_at_589_nm_per_μm": 0, "efficiency_of_an_ideal_solar_cell_0.5_μm_thick_by_direct_absorption_percent": 0.0}, "structure": {"cell": {"a": 18.675, "b": 5.997, "c": 7.841, "beta": 111.48}, "sites": [["Ba", "4i", 0.1151, 0, 0.7206], ["Ba", "4i", 0.2197, 0, 0.314], ["Zn", "4g", 0, 0.2426, 0], ["Zn", "4i", 0.3238, 0, 0.9789], ["Zn", "4i", 0.4258, 0, 0.5468], ["F", "4e", 0.25, 0.25, 0], ["F", "4h", 0, 0.2754, 0.5], ["F", "4i", 0.0153, 0, 0.1868], ["F", "4i", 0.2628, 0, 0.7145], ["F", "4i", 0.3653, 0, 0.253], ["F", "4i", 0.4802, 0, 0.8188], ["F", "8j", 0.1123, 0.2365, 0.0314], ["F", "8j", 0.1495, 0.2597, 0.4751]], "relaxed_in": "r²SCAN", "starting_structure": "a calculated one from the Materials Project"}, "ground_state": {"method": "r²SCAN", "program": "dft", "energy_above_hull_meV_per_atom": 0, "magnetic_order": "none"}, "notes_on_the_results": {"notes": ["Every transition is moved up by 1.72 eV, which makes the least direct gap 7.06 eV, as in HSE06. The band gap in HSE06 is 7.01 eV, and without phonons nothing is absorbed between the two.", "The transition across r²SCAN's least direct gap, at Γ, is weak: its Kane energy 2|p|²/m is 0.02 eV, as a mean over polarisations. That is summed over the 2 transitions within about 0.03 eV of the lowest. The first transition at that point whose mean Kane energy is 1 eV or more lies 1.18 eV higher.", "Direct absorption that is under 1 per μm, but can still matter in a thick piece, begins at the least direct gap of 7.06 eV.", "Some polarisation reaches 1 per μm at 7.88 eV, and at 8.14 eV all of them do, a spread of 0.26 eV. The first polarisation lies along b and the last nearly perpendicular to the ab plane, 90° apart.", "Up to 14 eV, the mean ε₂, smoothed by 0.1 eV, has a peak of 2.2 at 11.7 eV."]}, "run_times": {"this_property": ["HSE06 single point with band energies (30 atoms, 16 k-points, bands at 4 k-points): 44 s on 16 vCPUs (AMD EPYC).", "r²SCAN single point with independent-particle optics, 2 runs (30 atoms, 48 k-points): 21 s (1 k-point for the optics, 76 empty bands) and 6.4 min (109 empty bands, k·p interpolation between the k-points) on 16 vCPUs (AMD EPYC).", "Together these used 2.0 vCPU-hours."]}}